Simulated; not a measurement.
{"formula": "La11Y5O24", "space_group": "C2", "property": "electronic permittivity and Born charges", "method": {"name": "HSE06 perturbation theory, with the ions held, on the structure from r²SCAN", "program": "dft", "known_error": "In our tests of HSE06 on 19 crystals without moments, the electronic permittivity was typically 2% from the measured one, and at worst 35% too low."}, "notes": ["The indices and the reflectance, at normal incidence, hold well below the gap and above the vibrations, and the polarisability is by Clausius and Mossotti's relation. A single permittivity is a mean over directions, and the single index and the reflectance follow from the mean electronic permittivity. The principal indices are listed lowest first, and the birefringence is their spread.", "Tensors have x along a and y in the plane of a and b, and a Born tensor is that of the atom at its site's listed position, with a row for each direction of the field. An element's sites are numbered in the structure's order.", "The structure's stability wasn't tested in HSE06.", "The remaining notes are on the crystal's structure and ground state.", "The gap in r²SCAN is typically 20 to 30% too narrow, by our tests."], "values": {"electronic_permittivity": 3.69, "refractive_index": 1.92, "principal_refractive_indices": [1.921, 1.922, 1.922], "birefringence": 0.002, "reflectance_below_the_gap": 0.099, "electronic_polarisability_Å3_per_formula_unit": 78.1, "electronic_permittivity_tensor": [[3.69, 0, 0], [0, 3.69, 0], [0, 0, 3.7]], "born_charges_e": [{"site": "La1", "mean": 3.9, "tensor": [[4.35, 0, -0.22], [0, 3.82, 0], [-0.26, 0, 3.53]]}, {"site": "La2", "mean": 3.9, "tensor": [[3.59, 0, -0.28], [0, 3.78, 0], [-0.23, 0, 4.33]]}, {"site": "La3", "mean": 3.9, "tensor": [[3.49, 0, -0.23], [0, 3.85, 0], [-0.2, 0, 4.36]]}, {"site": "La4", "mean": 3.88, "tensor": [[3.74, -0.25, 0.05], [-0.28, 4.17, 0.31], [0.04, 0.29, 3.73]]}, {"site": "La5", "mean": 3.9, "tensor": [[3.79, 0.32, 0.05], [0.32, 4.14, -0.29], [0.04, -0.23, 3.76]]}, {"site": "La6", "mean": 3.89, "tensor": [[4.0, -0.34, 0.17], [-0.3, 3.69, -0.32], [0.19, -0.31, 3.98]]}, {"site": "La7", "mean": 3.9, "tensor": [[3.97, -0.3, 0.21], [-0.28, 3.7, -0.29], [0.21, -0.3, 4.02]]}, {"site": "Y1", "mean": 3.59, "tensor": [[4.02, 0, -0.18], [0, 3.43, 0], [-0.23, 0, 3.33]]}, {"site": "Y2", "mean": 3.77, "tensor": [[4.25, 0.04, -0.06], [-0.11, 3.76, -0.72], [0.03, -0.7, 3.3]]}, {"site": "Y3", "mean": 3.75, "tensor": [[3.28, 0.71, 0.06], [0.69, 3.75, 0.03], [-0.05, -0.1, 4.23]]}, {"site": "O1", "mean": -2.5, "tensor": [[-2.45, -0.25, -0.04], [-0.17, -2.74, -0.04], [0, -0.03, -2.29]]}, {"site": "O2", "mean": -2.58, "tensor": [[-2.5, 0.32, -0.05], [0.29, -2.85, 0.03], [0.01, 0.03, -2.38]]}, {"site": "O3", "mean": -2.58, "tensor": [[-2.41, -0.04, 0], [-0.05, -2.86, -0.3], [-0.05, -0.34, -2.48]]}, {"site": "O4", "mean": -2.57, "tensor": [[-2.36, 0.03, 0.01], [0.01, -2.84, 0.27], [-0.03, 0.32, -2.52]]}, {"site": "O5", "mean": -2.52, "tensor": [[-2.38, -0.06, -0.18], [-0.04, -2.35, -0.24], [-0.21, -0.18, -2.83]]}, {"site": "O6", "mean": -2.57, "tensor": [[-2.43, 0.1, -0.21], [0.08, -2.4, 0.2], [-0.23, 0.15, -2.88]]}, {"site": "O7", "mean": -2.57, "tensor": [[-2.84, -0.11, -0.2], [-0.18, -2.41, -0.08], [-0.19, -0.09, -2.45]]}, {"site": "O8", "mean": -2.59, "tensor": [[-2.95, 0.13, -0.21], [0.19, -2.41, 0.11], [-0.18, 0.12, -2.4]]}, {"site": "O9", "mean": -2.55, "tensor": [[-2.35, -0.16, 0.2], [-0.19, -2.42, 0.19], [0.24, 0.2, -2.87]]}, {"site": "O10", "mean": -2.58, "tensor": [[-2.44, 0.09, 0.19], [0.15, -2.44, -0.19], [0.23, -0.2, -2.85]]}, {"site": "O11", "mean": -2.57, "tensor": [[-2.82, -0.21, 0.24], [-0.18, -2.46, 0.18], [0.21, 0.13, -2.42]]}, {"site": "O12", "mean": -2.58, "tensor": [[-2.83, 0.23, 0.24], [0.21, -2.47, -0.16], [0.21, -0.12, -2.44]]}]}, "structure": {"cell": {"a": 15.718, "b": 11.13, "c": 11.132, "beta": 134.73}, "sites": [["La", "2a", 0, 0, 0], ["La", "2a", 0, 0.4984, 0], ["La", "2b", 0, 0.937, 0.5], ["La", "4c", 0.2164, 0.4661, 0.4687], ["La", "4c", 0.22, 0.9683, 0.9707], ["La", "4c", 0.2474, 0.7151, 0.7157], ["La", "4c", 0.2494, 0.2198, 0.779], ["Y", "2b", 0, 0.4321, 0.5], ["Y", "4c", 0.0005, 0.2191, 0.7487], ["Y", "4c", 0.0018, 0.7154, 0.7498], ["O", "4c", 0.0895, 0.5838, 0.4798], ["O", "4c", 0.0953, 0.8442, 0.9792], ["O", "4c", 0.0965, 0.0921, 0.7115], ["O", "4c", 0.0962, 0.3439, 0.2123], ["O", "4c", 0.1237, 0.3587, 0.7713], ["O", "4c", 0.1267, 0.0831, 0.2828], ["O", "4c", 0.1263, 0.8492, 0.4712], ["O", "4c", 0.1269, 0.5836, 0.974], ["O", "4c", 0.1284, 0.3151, 0.5094], ["O", "4c", 0.1344, 0.1244, 0.0101], ["O", "4c", 0.1348, 0.6225, 0.2612], ["O", "4c", 0.1353, 0.8141, 0.7584]], "relaxed_in": "r²SCAN", "starting_structure": "a guess, made by putting other elements into another crystal's structure, and relaxing or resizing it with learned potentials"}, "ground_state": {"method": "r²SCAN", "program": "dft", "energy_above_hull_meV_per_atom": 26, "magnetic_order": "none"}, "run_times": {"this_property": ["HSE06 single point (40 atoms, 4 k-points): 66 s on 16 vCPUs (Intel Xeon).", "HSE06 DFPT permittivity and Born charges with their ground state (40 atoms, 4 k-points, further k-points of its own for the field's response): 4.5 min on 16 vCPUs (Intel Xeon).", "Together these used 89 vCPU-minutes."]}}